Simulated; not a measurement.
{"formula": "Y2O3", "space_group": "Ia-3", "property": "a first look at the mean thermal expansion and, from orthorhombic up, each axis's", "method": {"name": "quasi-harmonic phonons in a learned potential, starting from the crystal as relaxed in r²SCAN", "program": "the learned potential PET-MAD", "settings": {"potential": "PET-MAD"}, "run_in": "PET-MAD", "by_quantity": ["bulk modulus: PET-MAD, Reuss's bound at 300 K, on a structure that the potential relaxed and DFT didn't", "Grüneisen parameter, linear thermal expansion: PET-MAD, quasi-harmonic to first order, on a structure that the potential relaxed and DFT didn't, at 300 K", "heat capacity: PET-MAD, quasi-harmonic to first order, at constant pressure, on a structure that the potential relaxed and DFT didn't, at 300 K", "mean linear thermal expansion: PET-MAD, quasi-harmonic to first order, on a structure that the potential relaxed and DFT didn't"], "in_general": "The potential, not DFT, relaxes the crystal, whose phonons are calculated with it pulled and pushed. Grüneisen's relation gives the expansion, at the volume of 0 K. A potential's phonons can change erratically with strain. Which axis expands most is often wrong. The potential gives the forces and stresses. Our own scripts relax the crystal and take its compliance and force constants by finite differences, phonopy interpolates those, and the scripts sum over the modes.", "caveats": ["This first-order formula was chosen here over the full quasi-harmonic one because it matched measured expansions better, and this crystal may have been among those compared."]}, "values": {"mean_linear_thermal_expansion_at_300_K_by_a_learned_potential_in_10⁻⁶/K": 6.6, "mean_linear_thermal_expansion_from_300_to_1000_K_by_a_learned_potential_in_10⁻⁶/K": 7.7, "mean_Grüneisen_parameter_at_300_K_by_a_learned_potential": 1.23, "thermal_pressure_coefficient_at_300_K_by_a_learned_potential_in_MPa/K": 2.75, "Reuss_bulk_modulus_at_300_K_by_a_learned_potential_in_GPa": "137.8 (and 142.5 at 0 K without vibrations)", "heat_capacity_at_constant_pressure_at_300_K_by_a_learned_potential_in_J/(K·mol_of_atoms)": 20.4, "thermal_expansion_along_a_at_300_K_by_a_learned_potential_in_10⁻⁶/K": 6.6, "thermal_expansion_along_b_at_300_K_by_a_learned_potential_in_10⁻⁶/K": 6.6, "thermal_expansion_along_c_at_300_K_by_a_learned_potential_in_10⁻⁶/K": 6.6}, "structure": {"cell": {"a": 10.61}, "sites": [["Y", "8a", 0, 0, 0], ["Y", "24d", 0.2825, 0, 0.25], ["O", "48e", 0.0983, 0.1408, 0.6299]], "relaxed_in": "r²SCAN", "starting_structure": "a measured one from the Crystallography Open Database"}, "notes_on_the_results": {"notes": ["Thermal expansion, quasi-harmonic to first order, in the learned potential PET-MAD, which learned r²SCAN. The potential itself relaxed the crystal, to 14.96 Å³ per atom, and every value here is for that structure, which DFT didn't relax. The phonons are on a dense mesh, with the crystal pulled and pushed a little. It leaves out electrons, spins, defects, melting and other changes of phase, and any anharmonicity beyond the modes' shift with strain.", "At 300 K the mean linear coefficient is 6.6 × 10⁻⁶/K. The mean coefficient is 2.0 at 100 K, 5.1 at 200 K, 7.2 at 400 K, 7.6 at 500 K, 7.9 at 700 K, 8.1 at 1000 K and 8.2 at 1300 K, and averages 7.7 from 300 to 1000 K. The modes and the stiffness are kept as at 0 K, so a real crystal's coefficient usually rises further when hot.", "At 300 K the coefficient is the mean Grüneisen parameter, 1.23, times the heat capacity, 2.24 J/(K cm³), over three times the bulk modulus, 139.4 GPa by Reuss's bound, all at the volume that zero-point motion gives at 0 K. The first two multiply to the thermal pressure coefficient, by which the pressure rises at fixed volume: 2.75 MPa/K.", "The lowest third of the modes, at 158 cm⁻¹ on average and with 90% of their kinetic energy on Y, have a Grüneisen parameter of 0.76, and add 1.6 × 10⁻⁶/K to the mean coefficient. For the middle third (313 cm⁻¹ on average, 75% on O, which may mix unlike modes) those are 1.63 and 3.0, and for the highest (477 cm⁻¹, 96% on O) 1.40 and 2.0.", "Zero-point motion changes the static crystal's volume by +0.61%, and warming to 300 K by a further +0.31%. That takes the bulk modulus from the static crystal's 142.5 GPa to 137.8. The heat capacity at 300 K is 20.3 J/(K·mol of atoms) at constant volume, and 20.4 at constant pressure."]}, "run_times": {"this_calculation": ["The learned potential PET-MAD, relaxation (40 atoms): 18 s on 4 vCPUs (Intel Xeon).", "The learned potential PET-MAD, relaxation, and quasi-harmonic phonons in supercells (40-atom unit cell): 2.8 min on 16 vCPUs (AMD EPYC).", "Together these used 47 vCPU-minutes."]}}